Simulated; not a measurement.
{"material": "amorphous Hf₄₄Y₃₁Al₂₅ oxide", "nominal_atomic_percent": {"Al": 9.19, "Hf": 16.18, "O": 63.24, "Y": 11.4}, "how_its_cells_were_made": "The learned potential PET-MAD-S 1.6 cooled 6 melts of about 99 atoms (starting temperature 4300 to 4500 K) at 95 to 300 K/ps, with its pressure corrected to DFT's, to 45% of their starting temperature, and then to 300 K in a few ps. VASP, in r²SCAN+rVV10 without spin, then relaxed each glass's atoms and volume at 0 K. Springs kept the hot anions from pairing. So fast a quench leaves more disorder than a real glass has, and the composition may really crystallise or unmix.", "cell": "Number 1 of 6. One cell's values scatter about the glass's.", "atoms_in_the_cell": {"Al": 9, "Hf": 16, "O": 62, "Y": 11}, "structure": {"method": "A learned potential's quench, last relaxed in r²SCAN+rVV10 by our DFT code.", "cubic_cell_side_angstrom": 10.733, "positions_angstrom": {"Al": [[5.68, 6.95, 10.32], [4.07, 3.43, 9.99], [8.62, 7.99, 2.34], [10.16, 10.59, 3.28], [3.08, 9.0, 7.29], [3.96, 8.57, 4.81], [8.26, 5.67, 0.78], [6.04, 0.47, 5.97], [6.2, 2.62, 7.87]], "Hf": [[3.02, 10.52, 1.36], [6.12, 6.28, 3.04], [7.13, 10.31, 0.29], [6.1, 8.82, 7.97], [8.87, 7.89, 9.5], [4.32, 3.03, 2.36], [0.66, 10.38, 6.16], [1.65, 1.78, 10.33], [8.69, 8.69, 5.73], [4.52, 0.67, 9.39], [8.98, 1.02, 9.01], [2.54, 5.29, 4.06], [6.15, 3.55, 4.89], [8.09, 2.34, 1.91], [2.72, 5.73, 0.42], [9.09, 5.2, 4.4]], "O": [[2.63, 4.88, 6.08], [8.32, 6.11, 2.65], [9.15, 7.25, 0.68], [8.04, 1.53, 0.02], [1.49, 1.17, 1.49], [0.23, 4.63, 7.68], [6.86, 5.51, 4.71], [6.49, 6.03, 0.88], [7.9, 8.19, 4.07], [4.98, 10.36, 4.92], [8.44, 4.03, 5.92], [2.98, 2.2, 8.8], [0.02, 8.53, 5.62], [3.73, 2.01, 0.39], [10.05, 8.96, 2.63], [2.42, 3.37, 3.16], [1.14, 1.7, 5.9], [5.02, 10.35, 0.51], [4.25, 9.62, 8.46], [3.31, 4.76, 9.1], [1.09, 6.31, 10.25], [8.98, 9.88, 9.98], [9.22, 3.3, 3.59], [4.55, 5.05, 3.46], [7.19, 8.8, 1.69], [4.16, 1.03, 2.66], [10.64, 2.14, 9.36], [9.1, 4.07, 0.92], [4.22, 4.36, 0.8], [7.92, 7.86, 7.6], [1.37, 3.71, 0.38], [9.2, 6.54, 5.95], [9.79, 0.3, 7.31], [5.81, 6.58, 8.55], [10.5, 7.73, 8.49], [7.07, 9.89, 6.5], [1.06, 10.58, 3.93], [2.66, 7.23, 4.74], [2.58, 10.69, 10.09], [3.37, 9.42, 3.13], [6.4, 3.31, 2.75], [0.41, 5.32, 4.32], [2.72, 9.71, 5.72], [6.73, 8.37, 9.95], [8.48, 5.71, 9.52], [4.66, 8.09, 6.5], [5.55, 2.67, 9.46], [1.79, 8.94, 1.08], [5.86, 4.12, 6.94], [3.98, 7.18, 10.67], [7.0, 1.75, 5.23], [2.47, 7.4, 7.82], [1.55, 9.83, 7.87], [7.94, 2.29, 7.86], [7.05, 0.65, 2.12], [4.42, 2.69, 4.67], [9.34, 10.63, 4.85], [9.75, 1.25, 2.31], [5.18, 1.29, 7.27], [6.53, 10.72, 9.07], [5.21, 7.82, 3.71], [2.09, 6.19, 2.27]], "Y": [[7.71, 5.56, 7.38], [1.82, 3.27, 7.24], [0.43, 3.04, 2.35], [0.67, 6.6, 6.65], [9.11, 1.96, 5.81], [10.49, 4.63, 9.79], [3.05, 0.87, 4.52], [1.41, 8.27, 3.09], [5.7, 9.91, 2.93], [4.07, 5.95, 7.42], [1.55, 8.47, 9.67]]}}, "density": {"method": "The volume that VASP's r²SCAN+rVV10 gave after the learned potential's quench.", "known_error": "It was 4% from the measured density (root mean square) in 45 oxide glasses and dense films.", "g_per_cm3": 6.81}, "thermal_conductivity": {"method": "Calculated by the harmonic theory of Allen and Feldman, in r²SCAN+rVV10 without spin, by our plane-wave PAW DFT code. That relaxed the cell's atoms again at its volume, to 0.003 eV/Å, and found its force constants by perturbation theory, at 500 eV and Γ. They were interpolated to 4×4×4 wavevectors, with the long-ranged forces of the Born charges. A mode's diffusivity sums its couplings to the others by the heat flux, and we gave that sum's delta function a Gaussian's standard deviation of 1.2 meV, which is four spacings of the lower half of the modes. The modes have Bose–Einstein statistics, and the structure is frozen at every temperature. Anharmonicity, the long free paths of sound waves, any electrons' heat and a film's interfaces are left out.", "known_error": "It usually reads low, and it failed its check on films. For about 55 bulk oxide glasses at room temperature, it gave a median 0.8 of the measured value, and 0.65 to 1.1 for eight in ten. About a quarter of those were measured as diffusivities, which we multiplied by our own heat capacities. For 19 oxide and nitride films the median was 0.8 too, but that range was 0.5 to 1.6, and it predicted the changes between one laboratory's films no better than assuming none. In–Zn and In–Ga–Zn oxides read 0.45 to 0.75, and no oxide of Hf or Zr could be checked. Other temperatures are nearly unchecked, and the cold values can be much lower still, as Si₃N₄'s was at 100 K.", "at_300_k_w_per_m_k": 0.828, "along_x_y_and_z_at_300_k_w_per_m_k": [0.824, 0.785, 0.875], "by_temperature_w_per_m_k": {"100 K": 0.4, "150 K": 0.559, "200 K": 0.679, "250 K": 0.765, "300 K": 0.828, "400 K": 0.906, "500 K": 0.95, "600 K": 0.976}}, "dielectric_response": {"method": "Perturbation theory in r²SCAN+rVV10 by our DFT code, on a shifted 2×2×2 mesh, with the ions' part from the harmonic modes at Γ. One soft mode can dominate that part in a cell.", "known_error": "These weren't themselves checked against measurements. In 356 oxide cells both constants were a median 2% above those of a method in VASP, whose static constant erred by about 25% against measured oxides. That one was 1.6 to 1.8 times too high for five of nine films with much La or Zr, and only 0.4 to 0.6 of the four highest measured constants, those of Nb₂O₅, SrTa₂O₆, LaLuO₃ and a bismuth borate.", "electronic_dielectric_constant": 3.86, "static_dielectric_constant": 19.3, "mean_born_charges_e": {"Al": 2.89, "Hf": 4.72, "O": -2.31, "Y": 3.82}}, "notes_on_the_results": {"remarks": ["1 of the 6 melts showed Bragg peaks at first, and ended amorphous only when cooled again, faster."]}, "run_times": ["r²SCAN+rVV10 relaxation, perturbation theory with a field and Allen–Feldman sums in our DFT code (98 atoms): 599 s on 16 vCPUs (AMD EPYC)."]}